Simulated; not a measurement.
{"formula": "Rb6Au2O", "space_group": "P2_1/c", "property": "orbital make-up of the electronic states", "method": {"name": "r²SCAN, with Löwdin's projections of the states", "program": "our DFT code", "known_error": "In our tests on 61 crystals, our DFT code and VASP agreed within 0.05 eV on a centre and 1 point on a share nine times in ten, but another choice of orbitals often changes a share by 10 to 60% of itself, and typically moves a centre by 0.1 eV, or by 0.3 for an early metal's d and 0.7 for a metal's p."}, "notes": ["Our DFT code projects the states on free atoms' orbitals, made orthogonal by Löwdin's method, and our own script averages over energy, so counts and shares are approximate.", "The values leave out spin–orbit coupling."], "caution": "Some of these results are doubtful; see the notes after them.", "structure": {"cell": {"a": 7.877, "b": 8.805, "c": 13.446, "beta": 124.36}, "sites": [["Rb", "4e", 0.1353, 0.029, 0.2347], ["Rb", "4e", 0.2014, 0.7219, 0.0517], ["Rb", "4e", 0.3363, 0.1556, 0.0478], ["Au", "4e", 0.2885, 0.0949, 0.7497], ["O", "2a", 0, 0, 0]], "relaxed_in": "r²SCAN", "starting_structure": "a calculated one from the Alexandria database"}, "values": {"filled_shells": null, "shares_at_the_fermi_level_percent": null}, "ground_state": {"method": "r²SCAN", "program": "our DFT code", "energy_above_hull_meV_per_atom": 19, "magnetic_order": "ferromagnetic", "kind_of_order_is_decided_in_this_method": false}, "notes_on_the_results": {"notes": ["A run for this analysis departs from the ground state's: a moment differs by 0.38 μB. So one of the two isn't converged, or they are in different states. For that reason its figures, which follow, don't count as the crystal's values. Filled states per atom, of the shells that this analysis covers, with their centre, and in brackets their mean energies around the 10% and the 90% mark: Rb 4p, 6.0 electrons at −12.91 eV (−13.17 to −12.64); Au 5d, 9.9 electrons at −4.09 eV (−4.13 to −4.04); O 2p, 5.3 electrons at −1.86 eV (−1.92 to −1.80). Energies are from the Fermi level, and states are counted down to −12 eV, or −17 for Rb 4p. A shell may have gaps between its marks, and a little weight in a distant band can pull either one far out.", "A run for this analysis departs from the ground state's: a moment differs by 0.38 μB. So one of the two isn't converged, or they are in different states. For that reason its figures, which follow, don't count as the crystal's values. States at the Fermi level, per eV and per atom of each element: Au 5d 0.006 and O 2p 0.175. So the states there are 4% O 2p and 96% in other orbitals. All the states, of both spins, per eV and atom: 0.509 at the Fermi level. Below it they average 0.484 over 0.3 eV and 0.148 over 1.5 eV, and above it 0.526 and 0.585. Within 1.5 eV of the Fermi level, and averaged over about 0.1 eV, that density is highest (0.93) at the upper end of that range. Unaveraged, it is under 0.002, as in a gap or a very light band, from about −1.78 to −0.58 eV. The empty d shell of Rb isn't projected on, though those of Ca, Sr and Ba are. So the other atoms' figures take in part of that weight, and can read up to about a fifth higher than they would beside one of those three.", "The remaining notes are on the crystal's structure and ground state.", "The magnetic order is undecided, since no order with opposed spins was tried. DFT often gives a metal weak moments that the real one lacks, so this one's may not be real."]}, "run_times": {"this_property": ["Our DFT code, r²SCAN single point with density of states, 2 runs (18 atoms, 432-point k-mesh for the density of states, spin-polarised): 4.1 min (80 k-points) and 13 min (210 k-points) on 16 vCPUs."]}}